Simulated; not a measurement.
{"formula": "K3Na2TcO6", "space_group": "C2/m", "property": "Bader charges", "method": {"name": "r²SCAN, with Bader's analysis of the density", "program": "our DFT code", "known_error": "In our tests on over 100 crystals, our DFT code's and VASP's mean charges of an element differed by 0.01 e in the median, and by about 0.3 e at most, in perchlorates, where our DFT code's match a calculation with all the electrons."}, "notes": ["A Bader charge is not an oxidation state: in a salt it's usually smaller, and in an alloy it also counts how the atoms share the space.", "Our own script averages the atoms' charges, and gives any maximum of the density on a bond between two like atoms of a non-metal or metalloid to those atoms.", "The remaining notes are on the crystal's structure and ground state.", "The gap in r²SCAN is typically 20 to 30% too narrow, by our tests."], "values": {"mean_charges_e": {"K": 0.82, "Na": 0.88, "Tc": 2.72, "O": -1.16}, "mean_basin_volumes_Å3": {"K": 17.8, "Na": 8.2, "Tc": 8.6, "O": 15.3}}, "structure": {"cell": {"a": 5.811, "b": 10.015, "c": 6.151, "beta": 108.11}, "sites": [["K", "2a", 0, 0, 0], ["K", "4g", 0, 0.3236, 0], ["Na", "4h", 0, 0.1659, 0.5], ["Tc", "2d", 0, 0.5, 0.5], ["O", "4i", 0.2971, 0, 0.6889], ["O", "8j", 0.1965, 0.3655, 0.6842]], "relaxed_in": "r²SCAN", "starting_structure": "a calculated one from the Alexandria database"}, "ground_state": {"method": "r²SCAN", "program": "our DFT code", "energy_above_hull_meV_per_atom": 10, "magnetic_order": "none"}, "run_times": {"this_property": ["Our DFT code, r²SCAN single point with Bader charges (12 atoms, 240 k-points): 45 s on 4 vCPUs (Intel Xeon)."]}}